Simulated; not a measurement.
{"step": "Si• + H₂ → Si–H + H", "site": "a dangling bond on Si, backed by three Si", "place": "0.6 Å into the Si from interface 1, the upper (001) face of Si under SiO₂", "stack": "HfO₂/SiO₂ on Si(001) (model 2)", "series": ["the step X• + H₂ → X–H + H (X is the site's own atom), at the dangling bonds in a stack of HfO₂/SiO₂ on Si(001) (model 2)"], "model": "The clean cell has 289 atoms and is 10.9 × 10.9 Å in the plane. It repeats 16 Å of Si, 6 Å of amorphous SiO₂, 11 Å of amorphous HfO₂ and 6 Å of amorphous SiO₂, with no vacuum. The cell is a periodic stack of 16 Å of Si(001), at its own r²SCAN lattice in the plane, and 11 Å of amorphous HfO₂, of about 9.3 g/cm³, with 6 Å of amorphous SiO₂ between them on each side. The channel's two faces have 24 Si–O and 4 Si–H bonds, and 2 Si–Si between their own atoms. The film has just enough oxygen to close every shell. The learned potentials NEP89 and PET-MAD melted the film and cooled it over about 160 ps, with restraints that kept the faces' chosen bonds, the layers and a small dipole, and kept it from crystallising. It was chosen from several such quenches for a clean gap and a weak field in the channel, in r²SCAN. r²SCAN made and undid 48 defects in it, to let it settle, and relaxed its atoms and its period. A real interface has many local structures, and this is only one model. The disorder of so small a cell leaves a built-in field of about 0.6 V/nm in the film, in HSE06, which shifts its levels with depth.", "method": "Plane-wave PAW DFT in our DFT code, with waves that fade out about a cutoff of 510 eV and end at 561, the one k-point (¼, ¼, ¼) and 0.01 eV of Gaussian smearing. A model of springs sketched routes for this step, with its possible partners and the sides from which they meet. A learned potential followed those, and proposed 4 routes. The meta-GGA r²SCAN took a single point at each one's top, and relaxed the ends of each, with all atoms free in a fixed lattice. It ran a climbing-image nudged elastic band of five inner images on 2 of them, and the one with about the lowest top is given, with a preference for the named bonds and for low ends. The screened hybrid HSE06 then relaxed that route's ends and band again. The values in the double range-separated hybrid HISS and the long-range corrected hybrid LC-ωPBE are single points on HSE06's structures. The values in r²SCAN+rVV10 and the GGA RPBE are single points on r²SCAN's structures. The periodic images of each stage's fitted dipole are removed by this study's own model of layered dielectrics. Every functional's start, top and end were solved with a search for lower electronic states. This is one step at one site of one model, and another mechanism can be lower. The energies have no vibrations, tunnelling or temperature.", "known_errors": "Against 10 measured activation energies of H₂'s reaction with dangling bonds and of the H's loss, with zero-point terms, HSE06 was 0.35 eV off on average (16% of their size). That missed our marks, but beat predicting no change between like cases. The others' mean misses were: HISS 0.36 eV (17%), r²SCAN 0.39 eV (18%). At the Si and Ge of a channel, its barriers counted from H₂ in the gas were on average 0.33 eV too low (21%), and its energies to free an H atom 0.48 eV too high (18%). Some of the measured barriers count from H₂ dissolved in the oxide, which could move that first error by 0.1 eV (6%) either way. Those are all in Si, SiGe, SiC or SiO₂, and no other material's, passivant's or step's energy was checked. In 162 cases drawn at random, a wider search from another seed found a top over 0.1 eV lower in r²SCAN for 11, by up to 1.05 eV (65% of its barrier). In 124 cases, VASP's r²SCAN barrier on the same structures differed by 0.01 eV on average (0.9%). A site alone was relaxed once from the clean stack's structure, with no search for lower forms. ", "notes": ["In r²SCAN the end lies under 0.03 eV below the top, and so is hardly a minimum.", "In r²SCAN another route's end, with the products placed otherwise, lies 1.99 eV under this one's, so the barrier from there is that much higher."], "conventions": "The reaction energy is the end's less the start's. Each is this route's own local minimum, with the reactants or the products side by side, and their lowest form can lie well under it. Atoms keep their numbers in the clean stack, but for added ones and the site's own H, which follow those, and z runs across the layers. Each near atom is given in one periodic image, so a bond may cross the cell's edge. An IAO charge is an atom's charge in our DFT code's intrinsic atomic orbitals.", "bonds_in_HSE06": {"broken": ["H290–H291"], "formed": ["Si95–H290"]}, "barrier_eV": {"HSE06": 1.14, "HISS": 1.11, "LC-ωPBE": 1.07, "r²SCAN": 1.17, "r²SCAN+rVV10": 1.16, "RPBE": 1.28}, "reverse_barrier_eV": {"HSE06": 0.05, "HISS": 0.07, "LC-ωPBE": 0.11, "r²SCAN": 0.01, "r²SCAN+rVV10": 0.01, "RPBE": 0.02}, "reaction_energy_eV": {"HSE06": 1.09, "HISS": 1.04, "LC-ωPBE": 0.96, "r²SCAN": 1.16, "r²SCAN+rVV10": 1.15, "RPBE": 1.25}, "eV over the neutral dangling bond alone and H₂ in the gas": {"start": {"HSE06": 0.0, "HISS": -0.01, "LC-ωPBE": 0.01, "r²SCAN": -0.05, "r²SCAN+rVV10": -0.14, "RPBE": 0.1}, "top": {"HSE06": 1.14, "HISS": 1.09, "LC-ωPBE": 1.07, "r²SCAN": 1.12, "r²SCAN+rVV10": 1.02, "RPBE": 1.37}, "end": {"HSE06": 1.09, "HISS": 1.02, "LC-ωPBE": 0.96, "r²SCAN": 1.11, "r²SCAN+rVV10": 1.01, "RPBE": 1.35}}, "eV over the neutral passivated site alone and a free H atom": {"start": {"HSE06": -1.08, "HISS": -1.03, "LC-ωPBE": -0.95, "r²SCAN": -1.25, "r²SCAN+rVV10": -1.32, "RPBE": -1.17}, "top": {"HSE06": 0.06, "HISS": 0.07, "LC-ωPBE": 0.12, "r²SCAN": -0.08, "r²SCAN+rVV10": -0.16, "RPBE": 0.11}, "end": {"HSE06": 0.01, "HISS": 0.0, "LC-ωPBE": 0.01, "r²SCAN": -0.09, "r²SCAN+rVV10": -0.17, "RPBE": 0.09}}, "reaction_energy_between_the_separated_parts_eV": {"HSE06": 1.08, "HISS": 1.02, "LC-ωPBE": 0.95, "r²SCAN": 1.2, "r²SCAN+rVV10": 1.18, "RPBE": 1.26}, "agreement_of_the_functionals": {"spread_of_the_barrier": "0.21 eV, or 18% of HSE06's barrier", "all_give_the_reaction_energy_one_sign": true}, "paths": {"HSE06": {"distance_along_it_angstrom": [0.0, 0.89, 1.56, 2.72, 3.65, 4.42, 5.79], "uncorrected_energy_eV": [0.0, 0.01, 0.01, 0.03, 0.12, 1.14, 1.09], "lengths_angstrom": {"Si95–H290": [4.4, 3.64, 3.35, 2.83, 2.35, 1.51, 1.49], "H290–H291": [0.75, 0.74, 0.74, 0.75, 0.75, 1.62, 2.83]}}, "r²SCAN": {"distance_along_it_angstrom": [0.0, 1.01, 1.76, 3.02, 3.88, 4.7, 6.1], "uncorrected_energy_eV": [0.0, 0.01, 0.02, 0.08, 0.31, 1.17, 1.16], "lengths_angstrom": {"Si95–H290": [4.57, 3.79, 3.22, 2.71, 2.02, 1.5, 1.49], "H290–H291": [0.74, 0.74, 0.74, 0.75, 0.77, 1.88, 3.18]}}}, "hydrogen's_vibrations_in_r²SCAN": {"moving_atoms_with_all_others_held": ["H290", "H291"], "harmonic_modes_per_cm": {"start": [96, 104, 215, 254, 299, 4386], "top": ["210i", 108, 133, 527, 626, 2015], "end": [63, 100, 192, 587, 629, 2125], "H₂ in the gas": [4437]}, "zero_point_energy_to_add_eV": {"barrier": {"H": -0.12, "D": -0.085}, "top_over_H₂_in_the_gas": {"H": -0.06, "D": -0.05}, "reverse_barrier": {"H": -0.018, "D": -0.013}, "reaction_energy": {"H": -0.103, "D": -0.073}}}, "rates": {"about": "Estimates as (kT/h) exp(−barrier/kT), with any zero-point term above, and with no entropy or tunnelling. They are for atoms that already lie as at that end, so the supply of a reactant isn't in them. A barrier under 0.15 eV has none, nor has a path with no top between its ends, or an end that is held or that lies over a dip. The isotope ratio is from the harmonic partition functions of the modes above. An error of 0.1 eV is a factor of 18 at 125 °C, and of 6 at 400 °C.", "forward at 125 °C": {"log10_per_second": {"HSE06": 0.0, "HISS": 0.4, "LC-ωPBE": 0.9, "r²SCAN": -0.4, "r²SCAN+rVV10": -0.2, "RPBE": -1.8}, "spread_in_decades": 2.7, "rate_over_that_with_D_for_every_moving_H": 4.4}, "forward at 400 °C": {"log10_per_second": {"HSE06": 5.5, "HISS": 5.7, "LC-ωPBE": 6.0, "r²SCAN": 5.3, "r²SCAN+rVV10": 5.4, "RPBE": 4.5}, "spread_in_decades": 1.5, "rate_over_that_with_D_for_every_moving_H": 2.7}}, "electrons_in_HSE06": {"gap of Si, eV": 1.13, "start": {"iao_charges": {"H290": 0.0, "H291": 0.0, "Si95": -0.04}, "hirshfeld_spins": {"Si95": 0.57}, "localised orbitals over the valence edge of Si": [{"eV": -0.28, "spin": "up", "filling": 1.0, "largest_shares": {"Si95": 0.36, "Si84": 0.06}}, {"eV": 1.17, "spin": "down", "filling": 0.0, "largest_shares": {"Si95": 0.35, "Si90": 0.05}}]}, "top": {"iao_charges": {"H290": -0.07, "H291": -0.01, "Si95": 0.08}, "hirshfeld_spins": {"H291": 0.75}}, "end": {"iao_charges": {"H290": -0.06, "H291": 0.01, "Si95": 0.07}, "hirshfeld_spins": {"H291": 0.87}}}, "ends_in_HSE06": {"start": [{"atom": "H290", "bonds_angstrom": {"H291": 0.745}}, {"atom": "H291", "bonds_angstrom": {"H290": 0.745}}, {"atom": "Si95", "bonds_angstrom": {"Si84": 2.305, "Si85": 2.317, "Si90": 2.348}, "bond_angles_degrees": [102.1, 110.8, 117.6]}], "end": [{"atom": "H290", "bonds_angstrom": {"Si95": 1.49}}, {"atom": "H291", "bonds_angstrom": {}}, {"atom": "Si95", "bonds_angstrom": {"H290": 1.49, "Si84": 2.322, "Si85": 2.336, "Si90": 2.372}, "bond_angles_degrees": [100.1, 105.4, 108.2, 113.1, 113.9, 114.6]}]}, "near_atoms_in_HSE06_angstrom": {"start": {"H291": [1.22, -0.04, 0.37], "H290": [1.88, -0.29, 0.12], "O220": [0.34, 0.47, 2.88], "Si95": [-1.49, -0.48, -2.7], "O275": [-2.26, -0.18, 2.37], "O107": [1.14, 2.99, -0.73], "O229": [-0.33, -3.28, 0.68], "O241": [-2.52, 2.08, 1.17], "O101": [-2.62, -2.63, -0.93], "O99": [3.02, -1.49, -2.02], "O105": [1.64, -3.45, -0.97], "Si85": [0.33, -1.54, -3.68], "Si94": [1.97, -2.69, -2.37], "O283": [2.23, -3.31, 1.64], "O243": [-4.29, 0.3, 0.63], "Si90": [-3.03, -2.24, -2.5], "O152": [3.54, 1.26, 2.66], "Si84": [-2.42, 1.3, -3.83], "Si91": [4.12, -0.41, -2.53], "O221": [4.49, 2.02, 0.31], "O102": [4.9, 0.01, -1.19], "O245": [4.04, -1.54, 2.67], "Si77": [-0.98, -2.85, -5.15], "Si76": [-3.82, -0.08, -5.12]}, "top, those over 0.1 Å from the start": {"H291": [0.0, 0.0, 0.0], "H290": [-1.09, -0.12, -1.19]}, "end, those over 0.1 Å from the start": {"H291": [1.36, -0.09, 0.1], "H290": [-1.17, -0.1, -1.19], "Si95": [-1.46, -0.45, -2.6]}}, "other_routes_in_r²SCAN": ["Its top lies 0.06 eV over the given one's."], "run_times": ["r²SCAN relaxation in our DFT code (289 atoms): 183 s on 16 vCPUs (AMD EPYC).", "r²SCAN single point with a search for lower states in our DFT code, 5 runs (288 to 290 atoms): 187 to 459 s each on 32 vCPUs (AMD EPYC, Intel Xeon).", "sketches of the reaction's routes from a model of springs: 3 s on 2 vCPUs (AMD EPYC).", "searches for saddles and their ends with a learned potential, and not DFT (290 atoms): 48 s on one shared H100.", "r²SCAN single point in our DFT code, 4 runs (290 atoms): 156 to 237 s each on 16 vCPUs (AMD EPYC, Intel Xeon).", "r²SCAN relaxation of a reaction's end in our DFT code, 9 runs (288 to 290 atoms): 317 to 1,297 s each on 16 vCPUs (AMD EPYC, Intel Xeon).", "r²SCAN elastic band in our DFT code, 2 runs (290 atoms): 2,609 to 4,594 s each on 32 vCPUs (AMD EPYC, Intel Xeon).", "HSE06 relaxation in our DFT code (289 atoms): 627 s on 32 vCPUs (AMD EPYC).", "HSE06 single point with a search for lower states in our DFT code (289 atoms): 73 s on one H200.", "HSE06 relaxation of a reaction's end in our DFT code (290 atoms): 67 s on one H100.", "HSE06 relaxation of a reaction's end in our DFT code, 2 runs (288 to 290 atoms): 1,802 to 1,868 s each on 32 vCPUs (AMD EPYC, AMD EPYC 9755).", "HSE06 elastic band in our DFT code (290 atoms): 457 s on one H100.", "HSE06 single point with a search for lower states in our DFT code, 2 runs (290 atoms): 1,353 to 2,393 s each on 60 vCPUs (AMD EPYC, Intel Xeon).", "HSE06 single point with a search for lower states in our DFT code, 2 runs (288 to 290 atoms): 62 to 71 s each on one H100.", "HISS single point with a search for lower states in our DFT code, 3 runs (290 atoms): 1,117 to 2,635 s each on 60 vCPUs (AMD EPYC, Intel Xeon).", "HISS single point with a search for lower states in our DFT code (289 atoms): 122 s on one H200.", "HISS single point with a search for lower states in our DFT code (288 atoms): 81 s on one H100.", "RPBE single point with a search for lower states in our DFT code, 5 runs (288 to 290 atoms): 129 to 338 s each on 32 vCPUs (AMD EPYC, Intel Xeon).", "r²SCAN+rVV10 single point with a search for lower states in our DFT code, 5 runs (288 to 290 atoms): 206 to 275 s each on 32 vCPUs (AMD EPYC, Intel Xeon).", "LC-ωPBE single point with a search for lower states in our DFT code, 2 runs (288 to 290 atoms): 156 to 169 s each on one H100.", "LC-ωPBE single point with a search for lower states in our DFT code (289 atoms): 143 s on one H200.", "LC-ωPBE single point with a search for lower states in our DFT code, 2 runs (290 atoms): 3,413 to 4,547 s each on 60 vCPUs (Intel Xeon).", "r²SCAN displacements of hydrogen in our DFT code (290 atoms): 1,367 s on 16 vCPUs (Intel Xeon).", "r²SCAN displacements of hydrogen in our DFT code, which needed a larger machine, 2 runs: 1,518 to 2,568 s each on 16 vCPUs (Intel Xeon).", "r²SCAN displacements of hydrogen in our DFT code, 2 runs (290 atoms): 859 to 940 s each on 32 vCPUs (AMD EPYC)."]}